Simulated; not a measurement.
{"material": "amorphous SiO₂/largely crystalline HfO₂ with an oxide layer of Mo", "family": "dipole layers between amorphous silica and largely crystalline hafnia", "design": {"dopant": "Mo", "codopant": null, "share": 50}, "added_cations_1e14_per_cm2": {"Mo": 7.26}, "method": "Learned potentials made this structure. NEP89 quenched the two films, and PET-MAD relaxed them, and then, with every mass set to 25 u, melted the middle of the stack at 5000 K, held it at 3200 K for 4.5 ps, cooled it to 1400 K in 9 ps and then to 100 K, and relaxed it. r²SCAN at 500 eV (PAW, Γ point, dipole correction) then relaxed it for up to 12 steps, towards 0.12 eV/Å. Atoms tagged 0 stayed where the potentials put them, and those tagged 2 moved as one body. The undoped stacks' and crystalline oxides' values were calculated beforehand in the DFT code, with the same PAW files. A threshold shift is the vacuum step of a blank, which is the same stack with a layer of HfO₂, less this stack's.", "check_against_measurements": "This method missed its check: for six elements, differences between mean shifts were 0.32 V off, where 0.25 was allowed and predicting no change gives 0.44. That supports a large change's direction, and not its size. The other quantities are unchecked. No measured shift was compared for Mo.", "limits": "There is no silicon channel, gate metal or fixed charge, and the layer was put at the interface by hand. The potentials have no explicit long-range electrostatics. PET-MAD's energies favour large dipoles more than r²SCAN's do, so it probably exaggerates differences between layers. The slab's free faces can set its gap. The melt's height is fixed by an assumed volume for each oxide, which the added thickness mostly repeats.", "note": "This is one small glass. Its step scatters from glass to glass by 0.6 to 1.2 V, depending on the layer, so only the mean of many is a prediction. A state's shares are as the DFT code divides it among the atoms, and another division would give other shares.", "zero_of_the_shifts": "The blank only adds HfO₂ to HfO₂, which should shift nothing, yet its vacuum step lies 0.26 ± 0.05 V from that of the stack with no layer, for an unknown cause. So the zero of these shifts is unsure by about that much, and those from the blank were mostly more negative than the measured ones. This layer's mean shift is negative from the blank and positive from the stack with no layer, so the calculation doesn't show which way it moves a threshold.", "threshold_shift_of_all_cells_V": {"mean": -0.252, "standard_error": 0.083, "cells": 124, "mean_from_the_stack_with_no_layer": 0.008}, "r2SCAN": {"vacuum_step_hafnia_less_silica_eV": -0.193, "slab_gap_eV": 1.848, "highest_filled_state_shares": {"O": 0.95, "Si": 0.0, "Hf": 0.05, "Mo": 0.0}, "lowest_empty_state_shares": {"O": 0.38, "Si": 0.02, "Hf": 0.0, "Mo": 0.6}, "threshold_shift_V": -0.581, "largest_force_left_eV_per_angstrom": 0.11, "dopants": {"Mo": {"effective_coordination_number": 4.03, "oxygen_bond_angstrom": 1.785, "share_of_its_oxygens_on_Si": 0.3, "share_of_its_oxygens_on_Hf": 0.36}}, "Si_O_Si_bridges": 43, "oxygens_on_one_Si": 10, "O_O_bonds": 0}, "structure_from_the_learned_potentials": {"cell_angstrom": [10.5, 10.5, 31.0], "elements": "O O O O O O Si O O O O Si O Si O O O O O O Si Si O O O Si O O Si Si O O Si O O O Si Si O O O Si O Si O Si O O O O O Si Si Si O O Si Si O Si O Si O Si O O O Si O O O Si O O O Hf O O O Hf Hf Hf O O O Hf Hf O O O O O O O O O O O Hf O O Hf O Hf O Hf O O Hf Hf O O Hf O O Hf Hf Hf O O O O O Hf Hf Hf O O O O O O Hf O O O Hf Hf O O Hf Hf O O Mo Mo Mo O O O O Mo Mo O O O O O Mo Mo O O O O O O O O O O O O O Mo O O", "tags": "10001101011011010100010001101011110100110100101110011000110110110010001012112222121121221212222111111221211221212112211222212111121221121112221211111111111111111111111111111111", "positions_angstrom": [[1.063, 7.758, 14.916], [0.661, 9.747, 8.255], [6.392, 0.08, 5.99], [7.056, 6.276, 7.88], [7.217, 0.254, 13.068], [6.714, 4.609, 10.005], [3.548, 4.322, 8.501], [1.302, 2.607, 13.964], [1.014, 5.761, 5.632], [2.23, 1.346, 11.975], [5.347, 5.913, 11.702], [2.032, 4.522, 5.931], [2.932, 6.725, 11.629], [6.122, 8.841, 9.842], [0.21, 8.219, 6.137], [8.758, 2.134, 9.589], [8.786, 9.761, 6.979], [3.742, 5.446, 9.608], [6.623, 9.384, 8.404], [3.448, 2.837, 9.149], [7.683, 5.137, 8.81], [4.256, 6.522, 10.695], [4.848, 4.446, 7.532], [6.923, 8.059, 6.054], [3.56, 4.6, 5.279], [10.294, 6.345, 9.625], [5.032, 1.577, 13.191], [0.083, 6.417, 8.043], [1.514, 10.372, 9.461], [8.781, 2.547, 8.004], [7.402, 8.093, 10.445], [2.266, 4.093, 12.032], [2.166, 10.224, 12.193], [1.677, 9.513, 10.812], [0.452, 0.403, 5.876], [10.486, 2.801, 11.658], [10.4, 6.648, 6.433], [6.131, 1.59, 6.557], [0.994, 5.526, 10.305], [7.942, 6.136, 12.053], [1.228, 3.154, 5.482], [1.473, 2.718, 12.325], [7.602, 1.926, 7.116], [0.953, 1.858, 6.443], [9.95, 7.6, 10.616], [5.069, 4.354, 5.925], [8.892, 5.61, 9.75], [4.835, 7.831, 9.907], [6.695, 3.811, 12.579], [2.431, 1.623, 7.052], [10.278, 2.245, 7.497], [9.889, 1.661, 10.65], [8.734, 10.224, 12.882], [3.51, 1.493, 8.244], [5.62, 2.829, 5.605], [5.017, 1.381, 7.71], [8.53, 7.554, 11.457], [6.738, 5.101, 11.596], [8.871, 6.285, 5.947], [1.753, 5.616, 11.726], [0.684, 1.21, 9.806], [7.275, 6.494, 6.288], [7.044, 4.608, 15.08], [0.416, 6.363, 14.445], [2.263, 4.556, 7.543], [8.531, 4.134, 7.872], [5.753, 10.112, 10.828], [10.399, 9.663, 6.809], [6.222, 5.468, 5.533], [3.064, 0.186, 9.054], [9.485, 0.075, 14.285], [7.186, 9.444, 6.869], [8.779, 8.61, 12.674], [4.043, 10.269, 25.709], [4.058, 6.704, 22.078], [9.397, 7.878, 21.43], [9.279, 2.623, 23.707], [7.539, 7.829, 25.663], [7.545, 10.272, 25.712], [5.79, 3.87, 25.291], [5.812, 1.008, 21.333], [7.542, 1.212, 24.186], [6.844, 9.019, 17.293], [7.612, 1.523, 22.06], [4.041, 2.576, 25.658], [8.724, 9.725, 17.953], [4.045, 6.456, 24.185], [9.292, 0.092, 23.898], [9.325, 6.374, 14.712], [4.04, 5.02, 25.717], [0.426, 6.559, 22.029], [2.285, 2.616, 23.706], [0.546, 5.016, 25.721], [9.287, 7.87, 23.706], [5.794, 0.093, 23.894], [7.826, 0.991, 17.663], [9.985, 2.763, 16.154], [5.876, 4.572, 20.142], [2.223, 2.356, 21.506], [7.597, 7.06, 22.03], [0.479, 1.272, 22.047], [5.795, 9.122, 25.284], [5.788, 2.62, 23.703], [0.29, 5.162, 20.18], [7.54, 5.021, 25.721], [9.392, 2.431, 18.159], [3.902, 8.402, 17.198], [0.536, 2.574, 25.662], [9.289, 3.871, 25.296], [5.74, 7.689, 21.332], [5.794, 5.341, 23.901], [3.979, 1.413, 22.061], [7.542, 6.46, 24.191], [0.653, 3.754, 21.547], [3.544, 8.37, 20.173], [2.296, 9.118, 25.284], [0.546, 6.454, 24.189], [9.3, 2.705, 21.673], [0.728, 9.043, 21.386], [2.301, 7.865, 23.699], [7.535, 2.578, 25.664], [4.049, 7.827, 25.657], [9.294, 5.344, 23.909], [2.284, 7.663, 21.555], [4.042, 1.207, 24.184], [6.185, 2.187, 17.697], [4.653, 3.61, 17.768], [1.781, 6.547, 19.913], [2.247, 2.854, 16.668], [0.551, 7.824, 25.656], [9.366, 6.609, 19.829], [2.294, 5.338, 23.899], [9.293, 9.123, 25.289], [7.974, 6.088, 17.363], [9.08, 9.3, 19.894], [0.544, 10.265, 25.715], [7.668, 5.472, 19.33], [0.448, 0.106, 20.055], [2.042, 1.209, 19.949], [2.29, 0.09, 23.895], [0.541, 1.206, 24.188], [2.292, 3.87, 25.291], [10.277, 0.507, 18.066], [5.795, 7.869, 23.699], [7.689, 6.117, 15.597], [5.261, 9.443, 16.595], [0.359, 9.505, 15.068], [6.166, 2.272, 15.593], [1.742, 6.739, 17.391], [1.156, 9.776, 13.332], [5.943, 8.402, 12.856], [5.67, 3.009, 14.021], [4.343, 4.505, 19.267], [7.647, 3.548, 18.222], [1.083, 5.138, 15.319], [4.316, 3.96, 14.322], [6.495, 7.016, 19.649], [8.728, 4.358, 20.74], [1.056, 3.334, 15.605], [2.55, 7.761, 18.473], [3.668, 9.776, 12.562], [5.222, 9.803, 14.887], [1.402, 9.066, 18.709], [5.971, 9.6, 21.129], [9.492, 1.662, 20.02], [9.33, 0.455, 11.566], [0.042, 4.027, 18.6], [4.929, 0.485, 17.321], [6.498, 7.287, 15.281], [5.704, 1.784, 19.59], [9.648, 8.918, 16.341], [1.422, 10.46, 15.928], [0.725, 6.051, 12.901], [5.514, 10.003, 12.696], [4.021, 6.104, 18.707], [3.02, 3.896, 20.318]]}, "structure_after_r2SCAN": {"cell_angstrom": [10.5, 10.5, 31.0], "elements": "O O O O O O Si O O O O Si O Si O O O O O O Si Si O O O Si O O Si Si O O Si O O O Si Si O O O Si O Si O Si O O O O O Si Si Si O O Si Si O Si O Si O Si O O O Si O O O Si O O O Hf O O O Hf Hf Hf O O O Hf Hf O O O O O O O O O O O Hf O O Hf O Hf O Hf O O Hf Hf O O Hf O O Hf Hf Hf O O O O O Hf Hf Hf O O O O O O Hf O O O Hf Hf O O Hf Hf O O Mo Mo Mo O O O O Mo Mo O O O O O Mo Mo O O O O O O O O O O O O O Mo O O", "tags": "10001101011011010100010001101011110100110100101110011000110110110010001012112222121121221212222111111221211221212112211222212111121221121112221211111111111111111111111111111111", "positions_angstrom": [[1.051, 7.903, 14.946], [0.661, 9.747, 8.255], [6.392, 0.08, 5.99], [7.056, 6.276, 7.88], [7.231, 0.32, 13.003], [6.725, 4.629, 10.022], [3.548, 4.322, 8.501], [1.27, 2.702, 13.97], [1.014, 5.761, 5.632], [2.233, 1.433, 11.97], [5.363, 5.982, 11.68], [2.032, 4.522, 5.931], [2.946, 6.78, 11.608], [6.098, 8.903, 9.86], [0.21, 8.219, 6.137], [8.761, 2.14, 9.585], [8.786, 9.761, 6.979], [3.747, 5.462, 9.596], [6.623, 9.384, 8.404], [3.448, 2.837, 9.149], [7.683, 5.137, 8.81], [4.258, 6.559, 10.67], [4.848, 4.446, 7.532], [6.923, 8.059, 6.054], [3.56, 4.6, 5.279], [10.28, 6.377, 9.624], [5.063, 1.688, 13.188], [0.083, 6.417, 8.043], [1.51, 10.39, 9.462], [8.781, 2.547, 8.004], [7.375, 8.157, 10.475], [2.246, 4.17, 12.045], [2.164, 10.312, 12.203], [1.668, 9.568, 10.835], [0.452, 0.403, 5.876], [10.486, 2.849, 11.637], [10.4, 6.648, 6.433], [6.131, 1.59, 6.557], [0.983, 5.595, 10.329], [7.964, 6.2, 12.044], [1.228, 3.154, 5.482], [1.46, 2.791, 12.341], [7.602, 1.926, 7.116], [0.953, 1.858, 6.443], [9.916, 7.659, 10.568], [5.069, 4.354, 5.925], [8.896, 5.615, 9.744], [4.826, 7.869, 9.881], [6.724, 3.927, 12.635], [2.431, 1.623, 7.052], [10.278, 2.245, 7.497], [9.911, 1.691, 10.64], [8.749, 10.282, 12.872], [3.51, 1.493, 8.244], [5.62, 2.829, 5.605], [5.017, 1.381, 7.71], [8.527, 7.626, 11.456], [6.755, 5.171, 11.6], [8.871, 6.285, 5.947], [1.75, 5.698, 11.746], [0.699, 1.246, 9.779], [7.275, 6.494, 6.288], [6.869, 4.978, 15.165], [0.466, 6.483, 14.479], [2.263, 4.556, 7.543], [8.531, 4.134, 7.872], [5.721, 10.169, 10.83], [10.399, 9.663, 6.809], [6.222, 5.468, 5.533], [3.064, 0.186, 9.054], [9.462, 0.164, 14.277], [7.186, 9.444, 6.869], [8.806, 8.665, 12.679], [4.082, 10.688, 25.76], [4.089, 7.086, 22.136], [9.43, 8.258, 21.483], [9.318, 3.042, 23.759], [7.578, 8.248, 25.715], [7.584, 10.691, 25.763], [5.829, 4.289, 25.343], [5.855, 1.389, 21.4], [7.581, 1.631, 24.238], [6.89, 9.404, 17.303], [7.656, 1.919, 22.103], [4.079, 2.995, 25.71], [8.79, 10.081, 18.007], [4.084, 6.876, 24.237], [9.331, 0.511, 23.949], [9.382, 6.418, 14.768], [4.078, 5.439, 25.768], [0.465, 6.95, 22.07], [2.324, 3.035, 23.758], [0.584, 5.435, 25.773], [9.326, 8.289, 23.757], [5.833, 0.512, 23.946], [7.879, 1.339, 17.71], [10.02, 3.058, 16.181], [5.905, 4.905, 20.147], [2.266, 2.745, 21.557], [7.631, 7.446, 22.076], [0.522, 1.664, 22.095], [5.834, 9.54, 25.335], [5.827, 3.039, 23.755], [0.326, 5.54, 20.22], [7.579, 5.44, 25.772], [9.432, 2.801, 18.209], [3.988, 8.741, 17.257], [0.574, 2.993, 25.713], [9.328, 4.29, 25.347], [5.756, 8.075, 21.385], [5.833, 5.76, 23.953], [4.02, 1.813, 22.105], [7.581, 6.879, 24.243], [0.693, 4.135, 21.576], [3.608, 8.722, 20.229], [2.335, 9.537, 25.336], [0.585, 6.873, 24.24], [9.344, 3.082, 21.721], [0.774, 9.424, 21.426], [2.34, 8.284, 23.751], [7.574, 2.997, 25.716], [4.088, 8.246, 25.708], [9.332, 5.763, 23.96], [2.321, 8.041, 21.607], [4.081, 1.626, 24.235], [6.24, 2.524, 17.748], [4.697, 3.94, 17.767], [1.824, 6.926, 19.948], [2.269, 2.968, 16.701], [0.589, 8.244, 25.707], [9.396, 6.986, 19.878], [2.332, 5.757, 23.95], [9.332, 9.542, 25.34], [7.968, 6.414, 17.413], [9.117, 9.678, 19.944], [0.582, 10.684, 25.766], [7.697, 5.851, 19.393], [0.506, 0.486, 20.105], [2.086, 1.599, 19.997], [2.329, 0.509, 23.947], [0.58, 1.625, 24.24], [2.33, 4.289, 25.343], [10.331, 0.859, 18.1], [5.834, 8.288, 23.751], [7.71, 6.396, 15.644], [5.312, 9.775, 16.598], [0.364, 9.654, 15.1], [6.266, 2.506, 15.58], [1.776, 7.134, 17.422], [1.159, 9.901, 13.35], [5.941, 8.476, 12.873], [5.651, 3.132, 14.023], [4.379, 4.841, 19.267], [7.685, 3.891, 18.258], [1.224, 5.295, 15.331], [4.255, 4.029, 14.319], [6.515, 7.377, 19.708], [8.767, 4.728, 20.782], [1.122, 3.488, 15.607], [2.603, 8.118, 18.526], [3.669, 9.862, 12.566], [5.246, 10.029, 14.851], [1.481, 9.44, 18.772], [6.018, 9.986, 21.198], [9.544, 2.039, 20.059], [9.376, 0.477, 11.551], [0.074, 4.406, 18.634], [4.966, 0.839, 17.265], [6.681, 7.7, 15.284], [5.764, 2.098, 19.616], [9.685, 9.16, 16.43], [1.421, 10.648, 15.926], [0.747, 6.18, 12.921], [5.511, 10.079, 12.732], [4.049, 6.442, 18.72], [3.056, 4.258, 20.33]]}, "run_times": ["melt and quench of 2 cells with the learned potential PET-MAD, 64 runs (176 atoms): 2,245 to 7,920 s each on 4 vCPUs (AMD EPYC, Intel Xeon).", "r²SCAN relaxation, 128 runs (176 atoms): 134 to 1,519 s each on 16 vCPUs (AMD EPYC, Intel Xeon).", "HSE06 single point, 4 runs (176 atoms): 613 to 1,022 s each on 16 vCPUs (AMD EPYC, Intel Xeon)."]}